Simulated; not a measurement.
{"formula": "Sr2(PO4)I", "space_group": "P2_1/c", "property": "refractive index and optical absorption", "method": {"name": "r²SCAN by independent particles, moved to HSE06's gap, without excitons, local fields, phonons or spin–orbit coupling", "program": "dft", "known_error": "In our tests on 54 crystals with direct gaps over 1.2 eV, it missed the refractive index measured below the gap by 3% on average, while Abbe numbers were about a quarter too high, and absorption near the edge was often only half the measured."}, "notes": ["If p, d or f levels of I form a band edge, spin–orbit coupling mixes them, which can shrink the spread between polarisations.", "The remaining notes are on the crystal's structure and ground state.", "The gap in r²SCAN is typically 20 to 30% too narrow, by our tests.", "With spin–orbit coupling a gap in r²SCAN is usually too narrow, so it needn't be nearer the real one than the gap without."], "caution": "Some of these results are doubtful; see the notes after them.", "values": {"refractive_index_at_long_wavelengths": 1.75, "electronic_permittivity": 3.07, "refractive_index_at_589_nm": 1.78, "refractive_index_at_589_nm_by_polarisation": {"at 7° from a": 1.77, "nearly perpendicular to the ab plane": 1.77, "along b": 1.8}, "birefringence_at_long_wavelengths": 0.024, "birefringence_at_589_nm": 0.028, "abbe_number": 38, "onset_of_direct_absorption_at_1_per_μm_eV": 5.43, "onset_above_band_gap_eV": 0.06, "onset_of_direct_absorption_at_10_per_μm_eV": 6.16, "direct_absorption_at_589_nm_per_μm": 0, "efficiency_of_an_ideal_solar_cell_0.5_μm_thick_by_direct_absorption_percent": 0.0}, "structure": {"cell": {"a": 9.157, "b": 8.93, "c": 8.436, "beta": 112.09}, "sites": [["Sr", "4e", 0.1475, 0.1954, 0.0381], ["Sr", "4e", 0.2463, 0.6718, 0.9495], ["P", "4e", 0.0415, 0.5531, 0.2417], ["O", "4e", 0.0684, 0.1121, 0.7113], ["O", "4e", 0.1039, 0.5824, 0.4365], ["O", "4e", 0.1238, 0.6656, 0.1646], ["O", "4e", 0.139, 0.0825, 0.3346], ["I", "4e", 0.4912, 0.0998, 0.743]], "relaxed_in": "r²SCAN", "starting_structure": "a calculated one from the Materials Project"}, "ground_state": {"method": "r²SCAN", "program": "dft", "energy_above_hull_meV_per_atom": 0, "magnetic_order": "none"}, "notes_on_the_results": {"notes": ["Every transition is moved up by 0.43 eV, which makes the least direct gap 5.38 eV, as in HSE06. That is also its band gap, to within 0.02 eV.", "The transition across r²SCAN's least direct gap, at Γ, is allowed: its Kane energy 2|p|²/m is 3.02 eV, as a mean over polarisations. Another strong transition lies only 0.09 eV higher, and isn't counted.", "Some polarisation reaches 1 per μm at 5.39 eV, and at 6.05 eV all of them do, a spread of 0.66 eV. The first polarisation lies along b and the last perpendicular to the bc plane, 90° apart.", "Up to 12 eV, the mean ε₂, smoothed by 0.1 eV, has peaks of 3.0 at 6.6 eV and 5.0 at 8.2 eV.", "Spin–orbit coupling, which is left out, narrows the least direct gap by 0.28 eV, and may move the onsets by as much.", "The onsets share the error of HSE06's gap. In our tests on crystals other than halides to which it gave 4 to 6 eV, HSE06 missed 14 measured band gaps by 0.4 eV on average, nearly always too narrow, and 28 edges of absorption by as much, either way.", "The remaining notes are on the crystal's structure and ground state.", "The ground state's band edges weren't searched for again with spin–orbit coupling, so its gap with that may be too wide."]}, "run_times": {"this_property": ["HSE06 single point with band energies (32 atoms, 12 k-points, bands at 6 k-points): 36 s on 16 vCPUs (AMD EPYC).", "r²SCAN single point with independent-particle optics (32 atoms, 36 k-points, 295 bands, k·p interpolation between the k-points): 71 s on 16 vCPUs (AMD EPYC).", "r²SCAN single point with independent-particle optics (32 atoms, 36 k-points, 1 k-point for the optics, 112 empty bands): 25 s on 16 vCPUs (AMD EPYC).", "Together these used 35 vCPU-minutes."]}}